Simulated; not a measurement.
{"property": "adsorption energy beyond DFT", "adsorbate": "H2O", "adsorbate_name": "water", "adsorbate_formula": "H2O", "surface": "bare wurtzite ZnO(10-10)", "series": ["Adsorption of the hydrides of C, N, O and F on bare wurtzite ZnO(10-10), changing the element", "Adsorption of water and the alcohols, ROH, on bare wurtzite ZnO(10-10), changing the group R", "Adsorption of OHx on bare wurtzite ZnO(10-10), changing the number of H", "Adsorption of oxidants on bare wurtzite ZnO(10-10), changing the oxidant", "Adsorption of H2O on the bare nonpolar faces of hexagonal semiconductors, changing the compound", "Adsorption of H2O on bare oxides, changing the oxide", "Adsorption of H2O on wurtzite ZnO(10-10), changing how the surface is ended"], "definition": "The energy of the slab with one adsorbate, less those of the relaxed clean slab and the free adsorbate, so that a negative one means binding. It has no zero-point, thermal or spin–orbit term.", "slab": "The slab was cut from the bulk crystal, with 4 bilayers, of which the lowest 2 are held. Its back is bare and relaxed. Its cell has 64 Zn and 64 O, and one adsorbate on one side, which is 0.75 per nm².", "structures": "A value beyond DFT is from single points on r²SCAN+rVV10's lattice and structures, and not at its own minimum. The structure with the adsorbate is the lowest found in which it stays whole, from poses that learned potentials proposed. Its O is bonded to 1 Zn of the surface. It donates 1 hydrogen bond.", "methods": {"RPA": "Exact exchange and the RPA's correlation on PBEsol's orbitals, with PAW, cutoffs of 570 eV for the orbitals and 200 eV for the response, and the DFT code's own corrections for that cutoff and for the mesh. It takes the whole slab, without spin, in a cell 22 Å high, with the Γ point, and the free adsorbate in a box. rSE adds renormalised single excitations.", "the functionals": "Plane-wave PAW DFT, with a dipole correction and Gaussian smearing of 0.01 eV, extrapolated to none. r²SCAN+rVV10 relaxed the slabs at a cutoff of 570 eV with the Γ point. rev-vdW-DF2, RPBE-D3, HSE06-D3 and ωB97M-V are self-consistent single points on those structures, at 510 eV (570 for ωB97M-V). D3 is the dftd3 library's, with zero damping for RPBE and Becke–Johnson damping for HSE06. The free adsorbate is in a box, at Γ. The DFT code's cutoffs are the middle of a smooth edge, and its single points have its search for lower electronic states. The slab's runs have no spin, and that with the adsorbate was tested for a magnetic state."}, "known_errors": {"beyond DFT": "Against 25 measured energies of small molecules on bare MgO, TiO₂ and ZnO, RPA+rSE erred by 0.15 eV (24%) on average, nearly all by binding too strongly, which met our marks; RPA erred by 0.09 eV (15%) on average, which met our marks; r²SCAN+rVV10 erred by 0.12 eV (20%) in the same cases. In 76 adsorptions on covalent faces, mostly weak ones (with a median of 0.4 eV), correcting a cluster to CCSD(T) moved RPA+rSE by 0.03 eV (6%) on average, and the RPA alone lay 0.09 eV (17%) from the result. In tests of convergence alone, a finer mesh or a higher response cutoff moved the RPA by 0.01 eV (1%) on average.", "the functionals": "Against 25 measured energies of small molecules on bare MgO, TiO₂ and ZnO, r²SCAN+rVV10 passed our check. It missed them by 0.12 eV on average (20% of their mean), always binding too strongly, and changes between like cases by 0.08 eV (23%). The other methods' errors in the energies were 9% in rev-vdW-DF2, 17% in RPBE-D3, 24% in HSE06-D3 and 19% in ωB97M-V. In 76 adsorptions of molecules on silicon and, less often, its oxide and nitride, mostly weak ones, the mean differences from our values corrected to CCSD(T) were 8% (0.05 eV) for r²SCAN+rVV10, 10% for rev-vdW-DF2, 12% for ωB97M-V, 15% for RPBE-D3 and 17% for HSE06-D3. In 70 random cases, two searches that were at least as thorough as this one differed by over 0.05 eV in five (by up to 1.2 eV, or about 50%), and in a sixth only one of them found a minimum with the molecule whole. So a lower structure is missed in a few per cent or more. In 25 cases, 1.3 to 2 times the area moved the energy by 0.02 eV on average (1%), and 0.19 at most. In 27 cases on nine crystalline faces, a slab half as thick again moved it by 0.01 eV on average (1%) and 0.08 at most, but on rutile TiO₂(110) the thickness moved it by up to 0.3 eV (12%)."}, "adsorption_energy_eV": {"RPA+rSE": -1.17, "RPA": -1.09, "r²SCAN+rVV10": -1.28, "rev-vdW-DF2": -1.14, "RPBE-D3": -1.14, "HSE06-D3": -1.19, "ωB97M-V": -1.22}, "agreement": "All the methods agree on the sign.", "parts_of_RPA+rSE_eV": {"without_correlation": -0.77, "RPA_correlation": -0.32, "single_excitations": -0.08}, "structure": {"about": "In Å, from the slab's nearest atom, with z along the outward normal.", "cell_ang": [[12.903, 0.0, 0.0], [0.0, 10.392, 0.0], [0.0, 0.0, 26.0]], "adsorbate": ["O -0.09 1.99 1.54", "H -0.02 1.07 1.09", "H 0.58 2.03 2.23"], "nearest_atoms_of_the_slab": ["O 0.00 0.00 0.00", "Zn 0.00 3.28 -0.03", "Zn -1.64 0.61 -0.89", "Zn 1.63 0.61 -0.90", "O -1.59 2.56 -0.98", "O 1.60 2.56 -0.98", "Zn 0.00 -1.83 -0.35", "O 0.00 5.15 0.00", "O -3.21 -0.04 -0.03", "O 3.20 -0.02 -0.01"]}, "run_times": ["the RPA on PBEsol's orbitals, in the DFT code (131 atoms): 72 s on one H100.", "the RPA on PBEsol's orbitals, in the DFT code (128 atoms): 64 s on one H200.", "the RPA on PBEsol's orbitals, for the free adsorbate, in the DFT code (3 atoms): 14 s on one H200."]}